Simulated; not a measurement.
{"formula": "LaRuP", "space_group": "P2_13", "property": "electric field gradients and quadrupole couplings", "method": {"name": "r²SCAN", "program": "dft", "known_error": "In our tests on 74 crystals, 83 quadrupole couplings of various elements lay typically 10% from the measured ones, and within 25% four times in five, though small ones can be far off."}, "notes": ["The gradients are for atoms at rest. Vzz is the tensor's principal value of largest size. A coupling is the size of eQVzz/h, for the isotope's tabulated quadrupole moment Q (Stone, IAEA, INDC(NDS)-0833, 2021)."], "caution": "Some of these results are doubtful; see the notes after them.", "structure": {"cell": {"a": 6.289}, "sites": [["La", "4a", 0.1173, 0.1173, 0.1173], ["Ru", "4a", 0.4216, 0.4216, 0.4216], ["P", "4a", 0.8352, 0.8352, 0.8352]], "relaxed_in": "r²SCAN", "starting_structure": "a calculated one from the Alexandria database"}, "values": {"sites": {"La": {"Vzz_1e21_V_per_m2": 0.41, "asymmetry": 0.0, "Vzz_axis": "along ⟨111⟩ (along its bonds to P and Ru)", "isotope": "139La", "quadrupole_coupling_size_MHz": 2.06, "highest_NQR_line_MHz": 0.441}, "Ru": {"Vzz_1e21_V_per_m2": 10.7, "asymmetry": 0.0, "isotope": "101Ru", "quadrupole_coupling_size_MHz": 120, "highest_NQR_line_MHz": 35.9}, "P": {"Vzz_1e21_V_per_m2": 2.78, "asymmetry": 0.0}}}, "ground_state": {"method": "r²SCAN", "program": "dft", "energy_above_hull_meV_per_atom": 109, "magnetic_order": "none"}, "notes_on_the_results": {"notes": ["Among the atoms of La, Vzz lies along 4 different directions.", "At Ru and P, a coarser mesh of k-points may change the gradient by up to a quarter, or by 0.04 × 10²¹ V/m² where it is small."]}, "run_times": {"this_property": ["r²SCAN single point with electric field gradients, 2 runs (12 atoms): 27 s (432 k-points) and 35 s (686 k-points) on 4 vCPUs (AMD EPYC)."]}}